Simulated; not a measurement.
{"formula": "Sc3CBi", "space_group": "Cmmm", "property": "orbital make-up of the electronic states", "method": {"name": "r²SCAN, with Löwdin's projections of the states", "program": "our DFT code", "known_error": "In our tests on 61 crystals, our DFT code and VASP agreed within 0.05 eV on a centre and 1 point on a share nine times in ten, but another choice of orbitals often changes a share by 10 to 60% of itself, and typically moves a centre by 0.1 eV, or by 0.3 for an early metal's d and 0.7 for a metal's p."}, "notes": ["Our DFT code projects the states on free atoms' orbitals, made orthogonal by Löwdin's method, and our own script averages over energy, so counts and shares are approximate.", "A shell's centre is the mean energy of the middle 80% of its filled states, over all its element's atoms, and its marks are the means around their 10% and 90% points. Its count includes its share of the bonds, so a formally empty shell has one too.", "Energies are from the Fermi level, and states are counted down to −17 eV. A shell may have gaps between its marks, so its centre is a mean and needn't be a level. Weight in a distant band can pull a mark far out, and the centre too.", "Densities of states are of both spins, and are converged to about 5%, except beside narrow peaks and in dips. Those at the Fermi level are averaged over about 0.1 eV, so beside a steep edge they take in its tail.", "The rest of the states lies in shells that aren't named, such as most elements' outer s, or in no orbital, as between the atoms. Most metals' empty p shells aren't projected on, so their neighbours' counts and shares take in part of that weight.", "The d shell of Sc is wide enough to take in part of the neighbours' states, so its weight in the filled states and at the Fermi level can be too high.", "These states are calculated without spin–orbit coupling, which would split Bi 6p."], "caution": "The crystal's structure or ground state is in some doubt; see the notes after the results.", "structure": {"cell": {"a": 6.383, "b": 13.601, "c": 4.497}, "sites": [["Sc", "4e", 0.25, 0.25, 0], ["Sc", "4g", 0.2315, 0, 0], ["Sc", "4j", 0, 0.1288, 0.5], ["C", "4i", 0, 0.1295, 0], ["Bi", "4j", 0, 0.3652, 0.5]], "relaxed_in": "r²SCAN", "starting_structure": "a calculated one from the Alexandria database"}, "values": {"filled_shells": {"Sc 3d": {"electrons_per_atom": 1.8, "centre_eV": -2.34, "lower_mark_eV": null, "upper_mark_eV": -0.3}, "C 2p": {"electrons_per_atom": 3.5, "centre_eV": -2.92, "lower_mark_eV": -4.4, "upper_mark_eV": -1.9}, "Bi 6s": {"electrons_per_atom": 1.7, "centre_eV": -11.8, "lower_mark_eV": -12.3, "upper_mark_eV": -9.9}, "Bi 6p": {"electrons_per_atom": 3.9, "centre_eV": -3.48, "lower_mark_eV": -4.9, "upper_mark_eV": -1.9}}, "states_at_the_fermi_level_per_eV_per_atom": 0.5, "mean_states_per_eV_per_atom_in_ranges_from_the_fermi_level": {"−1.5 to 0 eV": 0.32, "−0.3 to 0 eV": 0.42, "0 to 0.3 eV": 0.56, "0 to 1.5 eV": 0.94}, "shares_at_the_fermi_level_percent": {"Sc 3d": 86, "Bi 6p": 3, "C 2p": 2, "the rest": 8}, "states_at_the_fermi_level_per_eV_per_atom_of_its_element": {"Sc 3d": 0.72, "C 2p": 0.056, "Bi 6s": 0.012, "Bi 6p": 0.074}}, "ground_state": {"method": "r²SCAN", "program": "our DFT code", "energy_above_hull_meV_per_atom": 0, "magnetic_order": "ferromagnetic", "kind_of_order_is_decided_in_this_method": false}, "notes_on_the_results": {"notes": ["Part of Sc 3d lies far down, among the s bands, which pull its lower mark down to −6.9 eV, so that isn't given as a value.", "Within 1.5 eV of the Fermi level the density of states, per eV and atom and averaged over about 0.1 eV, is highest (1.43) at +1.10 eV. Within 1.5 eV of the Fermi level it is lowest (0.11) at −1.10 eV.", "The remaining notes are on the crystal's structure and ground state.", "The magnetic order is undecided, since the lowest states are too close to rank with confidence. DFT often gives a metal weak moments that the real one lacks, so this one's may not be real."]}, "run_times": {"this_property": ["Our DFT code, r²SCAN single point with density of states (10 atoms, 288 k-points, 2,160-point k-mesh for the density of states, spin-polarised): 63 s on 16 vCPUs (AMD EPYC)."]}}